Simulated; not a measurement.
{"formula": "Ge3SeS2", "space_group": "P2_1/m", "property": "point defect", "of": {"defect": "F on S's site", "site": ["S", "2e", 0.9478, 0.25, 0.6117]}, "method": {"name": "r²SCAN+rVV10 supercell at one k-point, searched from several starting structures in PBEsol, corrected for its size, and set against HSE06's band edges", "program": "VASP 6.6.1, with our DFT code for the band edges and the permittivity, and pydefect 0.10.1 for the correction"}, "notes": ["Charges from +1 to −1 were calculated, in a supercell of 72 atoms whose images lie 11.6 Å apart. There, at one mean-value k-point, away from Γ, VASP relaxed twelve defect structures with PBEsol, and then, with r²SCAN+rVV10, the best at each charge that the defect held. A relaxation stops, often at its first step in the second functional, once it is predicted to gain under 4 meV more in the first or 8 meV in the second, and that gain is counted. One that runs out of steps may have up to 50 meV left. The size correction (after Kumagai and Oba) uses a static permittivity of 18 to 32 by axis. Of two sites it is on the one that is lowest at a charge of +1, by 0.01 eV in PBEsol. Its other charges were started only there, and on another site its levels may differ.", "Only the nearest neighbours are listed, so longer bonds may be left out."], "caution": "Some of these results are doubtful; see the notes after them.", "values": {"host_band_gap_eV": 0.9, "stable_charges": [1, -1], "transition_levels": [{"charges": "+1/-1", "above_valence_band_eV": 0.41, "below_conduction_band_eV": 0.49}], "formation_energy_with_fermi_level_at_valence_band_top_eV": {"+1": 0.77, "-1": 1.6}, "formation_energy_with_fermi_level_in_mid_gap_eV": 1.15, "growth_for_these_energies": {"favours_the_defect": "most", "chemical_potentials_from_elements_at_0_K_eV": {"F": -3.33, "S": -0.6}, "in_equilibrium_with": ["the phases into which the crystal would decompose, in its place", "elemental Ge", "solid GeS₂ from the Materials Project", "solid Ge₃F₈ from the Materials Project"]}}, "structure": {"cell": {"a": 5.785, "b": 3.664, "c": 12.435, "beta": 98.87}, "sites": [["Ge", "2e", 0.1215, 0.25, 0.1519], ["Ge", "2e", 0.255, 0.25, 0.4931], ["Ge", "2e", 0.3393, 0.25, 0.8312], ["Se", "2e", 0.5227, 0.25, 0.2841], ["S", "2e", 0.7333, 0.25, 0.9491], ["S", "2e", 0.9478, 0.25, 0.6117]], "relaxed_in": "r²SCAN+rVV10", "starting_structure": "a calculated one from the Alexandria database"}, "ground_state": {"method": "r²SCAN+rVV10", "program": "our DFT code", "energy_above_hull_meV_per_atom": 64, "magnetic_order": "none"}, "notes_on_the_results": {"notes": ["Aligned by the mean electrostatic potential, HSE06's valence-band top lies 0.14 eV below r²SCAN+rVV10's, and its conduction-band bottom 0.19 eV above r²SCAN+rVV10's, whose gap is 0.57 eV with the supercell's settings. Unless it is said below, a deep level stays put while those edges move, so its depth changes by that edge's shift.", "The level (+1/−1) takes more than one electron at once (negative U), and there the charge 0 lies 0.39 eV higher by a hydrogen-like estimate.", "At a charge of +1, it has 2 Ge at 2.08 to 2.11 Å, where S had 3 Ge at 2.44 to 2.48 Å (of which 1 Ge is now 2.92 Å away), and lies 0.7 Å off the site. At a charge of −1, it has 1 Ge at 1.89 Å, where S had 3 Ge at 2.44 to 2.48 Å (of which 3 Ge are now 2.98 to 3.24 Å away), and lies 1.1 Å off the site.", "These energies put the crystal 64 meV per atom above its competing phases of other formulas, so it is taken as level with them, which narrows the chemical potentials' range or fixes them.", "F₂ is taken as no richer than at 1000 K and 1 bar, and all else is at 0 K. No growth is in equilibrium with so unstable a crystal. Its own atoms' chemical potentials are on average 0.06 eV higher than those that are used, and one element's may be many times that, which would shift the formation energies, but not the levels.", "The remaining notes are on the crystal's structure and ground state.", "At its size, the gap in r²SCAN+rVV10 is typically 20 to 40% too narrow, by our tests, and can be under half the real one."], "on_the_method": {"known_error": "Twenty donors' levels were 0.15 eV from measured ones on average, but the seven deeper than 0.1 eV were 0.4 off and the worst 1.4; formation energies were 0.5 eV off for Schottky and Frenkel pairs, nearly all in halides, and a like calculation of neutral oxygen vacancies was 0.8 eV off."}}, "run_times": {"this_property": ["Our DFT code, r²SCAN single point, 2 runs (12 atoms): 9 s (40 k-points) and 20 s (144 k-points) on 4 vCPUs (AMD EPYC).", "Our DFT code, r²SCAN single point with band energies (12 atoms, 100 k-points, bands at 148 k-points): 15 s on 16 vCPUs (AMD EPYC).", "Our DFT code, r²SCAN single point with band energies, 2 runs (12 atoms, 100 k-points): 17 s (bands at 22 k-points) and 17 s (bands at 30 k-points) on 4 vCPUs (AMD EPYC).", "Our DFT code, HSE06 single point with band energies (12 atoms, 70 k-points, bands at 6 k-points): 3.4 min on 16 vCPUs (AMD EPYC).", "Our DFT code, r²SCAN single point with band energies (12 atoms, 70 k-points, bands at 4 k-points): 19 s on 4 vCPUs (AMD EPYC).", "Our DFT code, r²SCAN DFPT Γ-point phonons, permittivity and Born charges with their ground state (12 atoms, 100 k-points, further k-points of its own for the field's response): 1.7 min on 16 vCPUs (AMD EPYC).", "pydefect, finite-size charge corrections, 11 runs: 2 to 4 s each on 4 vCPUs, summing to 29 s.", "Its runs, timed or not, include those on the perfect crystal, and any on an element, but not those behind its hull of competing phases."]}}